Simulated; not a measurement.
{"property": "binding energies and charge levels of a defect pair", "host": "wurtzite ZnO", "formula": "ZnO", "space_group": "P6_3mc", "defect": "Sn on a site of Zn next to a vacancy of Zn", "symbol": "Sn_Zn–v_Zn", "method": "The defects' values and the gaps are calculated by DFT, and not measured. The main ones are the hybrid HSE06's, with PBE0's and r²SCAN's beside them where those were obtained. The program is the DFT code, a plane-wave PAW code, at 420 eV, with one mean-value k-point in each supercell. In every functional the cell is held at r²SCAN's lattice, and the host's sites and the distances between them are r²SCAN's. At each charge r²SCAN relaxed many starts in the small cell (sites, bonds made or broken, spins and random moves), and the best of those in the main cell. HSE06 then relaxed the best few at the charges that might be stable, with further starts where a carrier might settle on one atom. PBE0, whose gap is wider, relaxed HSE06's lowest states again. Charged cells have Kumagai and Oba's correction (Phys. Rev. B 89, 195205), by our own code, with the static permittivity. Band edges are the perfect crystal's in the same functional, a hybrid's from a coarse mesh plus r²SCAN's change to a fine one, and they aren't shifted to the measured gap. As a check of the size, r²SCAN's lowest structures were relaxed again in the large cell. There is no spin–orbit coupling, dispersion term or vibrational energy. Each run's spin is collinear and fixed. Open shells with no net spin were tried only on dangling bonds in a covalent crystal, or where some moments had turned over by themselves. Holes on separate anions were mostly tried only with parallel spins, so their net spin is undecided.", "known_error": "Against 60 measured levels of pairs, most of them in Si and none a deep one in an oxide, this method's HSE06 missed by 0.09 eV on average and by at most 0.42, so close levels or spins may be in the wrong order, and 14 of the 60 came out metastable or at or beyond a band's edge. Against 18 measured binding energies HSE06 missed by 0.21 eV on average and by at most 0.74, nearly always binding too strongly. Other functionals' values weren't checked against measurements. Levels in wide-gap oxides and nitrides are probably less sure, since they move with the share of exact exchange. The large cell moved about 95% of r²SCAN's levels and bindings by 0.09 eV or less, though it tends to move a layered host's further. Searching 61 defects again, with three times the random moves, found a lower state in HSE06 for 5 of them, by 0.2 to 0.5 eV, and at 7 of 183 stable charges.", "definitions": "The two parts are nearest neighbours of their kinds of site, and an interstitial lies beside its partner or on an atom beside it. A binding energy is the separate parts' energy less the pair's, so it's positive where they attract. At a fixed charge the parts share it in the cheapest way that their counted states allow, which may leave a hole (h⁺) or an electron (e⁻) to the crystal. At a given Fermi level each has its own stable charge, and electrons come and go at that level. A neutral defect is the lowest of its neutral state and its charged ones with their carriers given to the crystal, at the band's edge or self-trapped. Each charge has the lowest sites, shape and spin that were found for it, so a level may join states on unlike sites. Levels are thermodynamic. Stable charges, structures and unlabelled values are HSE06's. A level at or just beyond an edge is of a localised state, and may lie inside the real gap, above all where HSE06's is too narrow. Another functional's values are for the same charges, from its own valence band, and may lie outside its own gap. They're left out where no such state was obtained in it, or its lowest isn't counted. A state isn't counted if a carrier has over 30% of its weight spread on the far half of the atoms, so shallow, hydrogen-like levels are missing, and such a donor or acceptor shows as charged across the gap. Nor is one in which the host breaks down at an extreme charge, by joining its anions with more holes than the parts bring or by further atoms leaving their sites, though most that have a milder charge's shape do count, as do most pairs with v_O at +2. Such states weren't searched in full. A state's energy is its cell's less the perfect cell's, with its electrons exchanged at the valence band's top and no reservoir for its atoms. Its nearest atoms are in Å from its middle. An atom's moment is the spin in its share of the cell, which can be a neighbour's dangling bond's. A small v is a vacancy.", "notes_with_values_in_HSE06_unless_they_name_another_method": [], "band_gap_eV": {"HSE06": 2.53, "PBE0": 3.21, "r2SCAN": 1.24}, "binding_energies": {"at_fixed_charge": [{"reaction": "Sn_Zn(+2) + v_Zn(0) → Sn_Zn–v_Zn(+2)", "binding_eV": {"HSE06": 0.91, "PBE0": 0.92}}, {"reaction": "Sn_Zn(+2) + v_Zn(-1) → Sn_Zn–v_Zn(+1)", "binding_eV": {"HSE06": 1.59, "PBE0": 1.59, "r2SCAN": 1.57, "r2SCAN_in_the_large_cell": 1.53}}, {"reaction": "Sn_Zn(+2) + v_Zn(-2) → Sn_Zn–v_Zn(0)", "binding_eV": {"HSE06": 2.21, "PBE0": 2.21, "r2SCAN": 2.17, "r2SCAN_in_the_large_cell": 2.15}}], "by_fermi_level_in_HSE06": [{"fermi_level": "the valence band's top", "reaction": "Sn_Zn(+2) + v_Zn(+1) + e⁻ → Sn_Zn–v_Zn(+2)", "binding_eV": {"HSE06": 0.58}}, {"fermi_level": "mid-gap", "reaction": "Sn_Zn(+2) + v_Zn(-2) → Sn_Zn–v_Zn(0)", "binding_eV": {"HSE06": 2.21}}, {"fermi_level": "the conduction band's bottom", "reaction": "Sn_Zn(+1) + v_Zn(-2) → Sn_Zn–v_Zn(0) + e⁻", "binding_eV": {"HSE06": 1.99}}], "between_neutral_defects_in_HSE06": {"binding_eV": {"HSE06": 5.22}, "with_their_carriers_in_the_crystal": ["Sn_Zn(+1)"]}, "further_apart_in_r2SCAN": {"charge": 0, "about": "Some pairings beyond nearest neighbours, on the nearest pair's kinds of site, each relaxed once at its spin, with no search. A negative energy means that it's bound more strongly.", "pairings": [{"sites_apart_Å": 4.56, "energy_above_the_nearest_pair_eV": {"r2SCAN": 0.77}}, {"sites_apart_Å": 4.56, "energy_above_the_nearest_pair_eV": {"r2SCAN": 0.79}}, {"sites_apart_Å": 4.56, "energy_above_the_nearest_pair_eV": {"r2SCAN": 0.83}}, {"sites_apart_Å": 4.56, "energy_above_the_nearest_pair_eV": {"r2SCAN": 0.86}}]}}, "stable_charges_in_HSE06": [2, 1, 0], "charge_transition_levels": [{"transition": "(+2/+1)", "above_valence_band_eV": {"HSE06": 0.06, "PBE0": 0.44}, "below_conduction_band_in_HSE06_eV": 2.47}, {"transition": "(+1/0)", "above_valence_band_eV": {"HSE06": 0.47, "PBE0": 0.85, "r2SCAN": -0.02, "r2SCAN_in_the_large_cell": -0.05}, "below_conduction_band_in_HSE06_eV": 2.06}], "parts_alone": {"Sn_Zn": {"stable_charges_in_HSE06": [2, 1], "charge_transition_levels": [{"transition": "(+2/+1)", "above_valence_band_eV": {"HSE06": 2.31, "PBE0": 2.7, "r2SCAN": 1.24, "r2SCAN_in_the_large_cell": 1.18}, "below_conduction_band_in_HSE06_eV": 0.22}], "levels_at_or_just_beyond_an_edge_in_HSE06": [{"transition": "(+1/0)", "above_valence_band_eV": {"HSE06": 2.59, "PBE0": 2.96, "r2SCAN": 1.53, "r2SCAN_in_the_large_cell": 1.42}, "below_conduction_band_in_HSE06_eV": -0.06, "below_conduction_band_in_PBE0_eV": 0.25}]}, "v_Zn": {"stable_charges_in_HSE06": [1, 0, -1, -2], "charge_transition_levels": [{"transition": "(+1/0)", "above_valence_band_eV": {"HSE06": 0.34, "PBE0": 0.71, "r2SCAN": -0.18}, "below_conduction_band_in_HSE06_eV": 2.19}, {"transition": "(0/-1)", "above_valence_band_eV": {"HSE06": 0.74, "PBE0": 1.11, "r2SCAN": 0.19, "r2SCAN_in_the_large_cell": 0.2}, "below_conduction_band_in_HSE06_eV": 1.79}, {"transition": "(-1/-2)", "above_valence_band_eV": {"HSE06": 1.09, "PBE0": 1.47, "r2SCAN": 0.57, "r2SCAN_in_the_large_cell": 0.58}, "below_conduction_band_in_HSE06_eV": 1.44}]}}, "states": [{"method": "HSE06", "charge": 2, "stable_for_fermi_levels_eV": [0.0, 0.06], "net_spin_μB": 2, "structure": "One Sn lies 0.48 Å from a 4-fold site of Zn, with 5 O at 1.93 to 2.33 Å. A 4-fold site of Zn is empty, 2.78 Å from the Sn. Its largest moments, in μB, are 0.88 on O and 0.88 on O.", "energy_eV": {"HSE06": 612.962}, "of_which_Kumagai_Oba_correction_eV": 0.618, "nearest_atoms": ["Sn -0.77 0.45 1.06", "O 0.90 -0.51 0.98", "O -0.93 0.54 -1.26", "O -0.83 2.42 0.90", "O -2.51 -0.49 0.90", "O -0.84 0.49 3.19", "O 2.63 0.61 -1.76", "O 0.78 -2.59 -1.77"], "next_state_found": {"method": "HSE06", "higher_by_eV": {"HSE06": 0.41}, "net_spin_μB": 0, "structure": "One Sn lies 0.49 Å from a 4-fold site of Zn, with 5 O at 1.92 to 2.30 Å. A 4-fold site of Zn is empty, 2.79 Å from the Sn. Of the host's other atoms, these have drawn together: O–O from 3.24 to 1.47 Å. Of the host's other atoms, these have drawn apart: Zn–O from 1.97 to 3.19 Å and Zn–O from 1.97 to 3.18 Å."}}, {"method": "HSE06", "charge": 1, "stable_for_fermi_levels_eV": [0.06, 0.47], "net_spin_μB": 1, "structure": "One Sn lies 0.51 Å from a 4-fold site of Zn, with 5 O at 1.92 to 2.28 Å. A 4-fold site of Zn is empty, 2.77 Å from the Sn. Its largest moments, in μB, are 0.87 on O.", "energy_eV": {"HSE06": 613.026}, "of_which_Kumagai_Oba_correction_eV": 0.134, "nearest_atoms": ["Sn -0.78 0.45 1.05", "O 0.90 -0.49 1.05", "O -2.51 -0.49 0.92", "O -0.83 2.43 0.92", "O -0.96 0.56 -1.21", "O 0.79 -2.43 -1.70", "O -0.85 0.49 3.20", "O 2.64 0.61 -1.74"], "next_state_found": {"method": "HSE06", "higher_by_eV": {"HSE06": 0.16}, "net_spin_μB": 1, "structure": "One Sn lies on a 4-fold site of Zn, with 4 O at 1.91 to 1.99 Å. A 4-fold site of Zn is empty, 3.15 Å from the Sn. Its largest moments, in μB, are 0.87 on O."}}, {"method": "HSE06", "charge": 0, "stable_for_fermi_levels_eV": [0.47, 2.53], "net_spin_μB": 0, "structure": "One Sn lies 0.51 Å from a 4-fold site of Zn, with 5 O at 1.92 to 2.26 Å. A 4-fold site of Zn is empty, 2.77 Å from the Sn.", "energy_eV": {"HSE06": 613.5}, "of_which_Kumagai_Oba_correction_eV": 0, "nearest_atoms": ["Sn -0.78 0.45 1.05", "O 0.88 -0.51 1.11", "O -0.82 2.43 0.92", "O -2.52 -0.50 0.92", "O -0.98 0.57 -1.20", "O 2.55 0.57 -1.68", "O 0.78 -2.50 -1.70", "O -0.86 0.49 3.20"], "next_state_found": {"method": "HSE06", "higher_by_eV": {"HSE06": 0.18}, "net_spin_μB": 0, "structure": "One Sn lies on a 4-fold site of Zn, with 4 O at 1.91 to 1.98 Å. A 4-fold site of Zn is empty, 3.14 Å from the Sn."}}], "search": {"charges_tried": [-2, -1, 0, 1, 2], "r2SCAN_relaxations_in_the_small_cell": 281, "r2SCAN_relaxations_in_the_main_cell": 29, "HSE06_relaxations": 9}, "host_crystal": {"lattice": "relaxed in r²SCAN", "primitive_cell_Å": ["3.2351 0.0000 0.0000", "-1.6176 2.8017 0.0000", "0.0000 0.0000 5.2112"], "atoms_Å": ["Zn 0.0000 1.8678 5.2096", "Zn 1.6176 0.9339 2.6040", "O 0.0000 1.8678 1.9767", "O 1.6176 0.9339 4.5823"], "static_permittivity_in_r2SCAN_xx_yy_zz": [8.8, 8.8, 9.7], "supercells": {"small": {"atoms": 72, "nearest_image_Å": 10}, "main": {"atoms": 140, "nearest_image_Å": 12.4, "matrix": [[2, 4, -1], [1, -3, -1], [-4, -3, -1]], "k_point": [0.23, -0.23, 0.25]}, "large": {"atoms": 280, "nearest_image_Å": 16}}}, "run_times": ["search of many r²SCAN relaxations, four at a time, in the small cell, 9 runs (71 to 72 atoms): 729 to 1,532 s each on 16 vCPUs (AMD EPYC).", "r²SCAN relaxation, in the main cell, 34 runs: 40 to 228 s each on 8 vCPUs (AMD EPYC, Intel Xeon).", "HSE06 band edges, in the primitive cell (4 atoms): 8 s on 32 vCPUs (AMD EPYC).", "r²SCAN band edges, in the primitive cell, 2 runs (4 atoms): 5 to 10 s each on 32 vCPUs (AMD EPYC).", "HSE06 relaxation, in the main cell, 10 runs: 5 to 19 s each on one H100.", "r²SCAN relaxation, in the large cell: 57 s on 32 vCPUs (AMD EPYC).", "r²SCAN relaxation, in the large cell, 3 runs: 6 to 9 s each on one H100.", "PBE0 relaxation, in the main cell, 4 runs: 5 to 11 s each on one H100.", "PBE0 band edges, in the primitive cell (4 atoms): 7 s on 32 vCPUs (AMD EPYC)."]}